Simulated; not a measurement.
{"title": "Co-reactant's ligand exchange, on β-Si₃N₄(0001) with 6.0 NH₂ and 6.0 NH per nm²: first InMe₃ binds at N–H and loses Me as CH₄; and in this step N₂H₄ replaces the grafted group's Me with NHNH₂, releasing CH₄", "sort": "co-reactant's ligand exchange", "process": "Steps of this sort occur in a co-reactant's half-cycle of atomic layer deposition. These molecules and this surface are one of many combinations that were calculated for comparison, and need not be a working process.", "equation": "N–InMe₂* + N₂H₄ → N–InMe(NHNH₂)* + CH₄", "notation": "A star marks what is bound to the surface. The atoms before a grafted atom count the surface's hydrogens that its ligands have taken, and it may be bonded to more. Me is methyl.", "surface": "β-Si₃N₄(0001) with 6.0 NH₂ and 6.0 NH per nm², carrying the product of N–H* + InMe₃ → N–InMe₂* + CH₄. Its In atom is bonded to one N and two NH₂ of the face's own", "molecules": ["InMe₃, trimethylindium (TMIn)", "N₂H₄, hydrazine", "CH₄, methane"], "series": [{"series": "on several surfaces: first InMe₃ binds at X–H and loses Me as CH₄; and in this step N₂H₄ replaces the grafted group's Me with NHNH₂, releasing CH₄", "what_changes": "the surface", "here": "β-Si₃N₄(0001) with 6.0 NH₂ and 6.0 NH per nm²"}, {"series": "on β-Si₃N₄(0001) with 6.0 NH₂ and 6.0 NH per nm²: first MMe₃ binds at N–H and loses Me as CH₄; and in this step N₂H₄ replaces the grafted group's Me with NHNH₂, releasing CH₄", "what_changes": "the central atom M", "here": "In"}, {"series": "on β-Si₃N₄(0001) with 6.0 NH₂ and 6.0 NH per nm²: first InMe₃ binds at N–H and loses Me as CH₄; and in this step HY replaces the grafted group's Me with Y, releasing CH₄", "what_changes": "the molecule HY", "here": "N₂H₄"}], "method": {"slab": "The slab was cut from the bulk crystal, with five atomic planes. Its lowest layers are held at the bulk's places, and their cut bonds are capped with H. Its top was annealed with the learned potential PET-MAD-S 1.6, and r²SCAN+rVV10 then chose among several forms. The cell has r²SCAN+rVV10's own lattice constants. The crystal's own narrow channels run straight through the slab, to its held back. For this record DFT relaxed all but the 60 held atoms of the slab's 167 (InSi₄₅C₂H₅₀N₆₉), in a periodic cell of 13.16 by 13.16 Å at 120° (1.50 nm²) that is 25 Å high. Any DFT that went into making the slab beforehand, as for its lattice constants, was done in our DFT code, another plane-wave PAW code.", "dft": "Plane-wave PAW DFT in VASP 6.6.1, with a cutoff of 500 eV, the Γ point alone, Gaussian smearing of 0.01 eV and a dipole correction. Each gas is one molecule in a box, at the same cutoff. The PAW datasets are VASP's C_GW_new, H_GW, In_d, N_GW_new and Si, whose projectors are applied in real space on slabs. Structures were converged on r²SCAN+rVV10's own forces, to 0.03 eV/Å unless a doubt says otherwise, by our optimiser, in which a learned potential only chooses the next point. Each energy is then a single point from a fresh start, with its total moment held at a whole number. Where a closed shell on a slab had orbitals that polarise easily, or a narrow gap, a start with opposed moments was tried too, and a triplet if that won, if the gap was narrow or, in r²SCAN+rVV10, if one atom had filled and empty levels close together. A molecule with a small gap was tried at other total moments. Other methods began from r²SCAN+rVV10's moments, and on a slab kept an open shell's total. The lowest state is given, and that search can miss a lower one. The values in HSE06-D3(BJ), rev-vdW-DF2 and RPBE are such single points on r²SCAN+rVV10's structures, and not those methods' own minima or saddles. RPBE has no dispersion term, so can put a state that dispersion binds, as it does a large adsorbed molecule, far too high. Short launches in RPBE start each run, seed its spins, and print the charges of r²SCAN+rVV10's orbitals, which they then hold still. Their energies and forces, of which VASP can warn, aren't used.", "search": "Paths were searched with the potential PET-MAD (PET-MAD-S 1.6, learned from r²SCAN without spin), with D3(BJ) added. From 7 choices of reacting atoms it relaxed 217 poses with the bonds half made, tried to climb from 32 of them to saddles, and drove the bonds from 20 other starts, and found 31 paths, repeats included. The choices were of these sorts: at the grafted In, with the molecule's hydrogen going straight to the Me; at the grafted In, with the molecule's proton passed on by an NH₂ bonded to one Si; at the grafted In, with the molecule's proton passed on by an NH₂ bonded to one In and one Si; at the grafted In, with the molecule's proton passed on by an NH bonded to two Si. A second learned potential made 159 further searches for saddles and relaxed 200 poses of the adsorbed gas. The path that is given began as the second potential's proposal. 7 of the lowest paths were then tried in DFT. The record gives one that runs downhill from the gas if there is one, and otherwise the lowest, preferring those without side reactions. Each saddle has a negative curvature in DFT, and was followed down on both sides. A lower path, or another reaction altogether, may exist. Any barrier between the gas and the path's start wasn't searched for in DFT.", "clusters": "A value “on a cluster” is the slab's in HSE06-D3(BJ), plus the named method's less HSE06-D3(BJ)'s on C2H24InN7Si4, which is cut from each structure around the reacting atoms, with H on its 10 cut bonds. A gas is its own cluster. Those runs are PySCF's, all-electron and scalar-relativistic (X2C), with density fitting and no counterpoise correction. The functionals are in x2c-TZVPPall with added diffuse functions, and the VV10 and rVV10 terms are evaluated on densities that were converged without them. Whatever the cluster leaves out, such as most of a molecule's binding by dispersion, stays the hybrid's. As a test of the cut, the change from r²SCAN+rVV10 to HSE06-D3(BJ) in the barrier differs by 0.09 eV between cluster and slab, or 6% of that value. In six other cases, ωB97M-V's values on a cluster lay a mean 0.07 eV (6%) from its values on the whole slab in our DFT code, mostly binding more, and 0.19 eV (25%) for one adsorption.", "zero_point_terms": "They are harmonic, from the vibrations of 14 atoms at and around the reacting bonds, with all the others held. Each is for r²SCAN+rVV10's own states, and needn't suit a method whose value is between others. None is given for a value whose free molecule isn't wholly among those atoms. DFT's are from central differences of 0.03 Å, which soften the turning of an X–H, so that a free H₂'s or HF's reads up to about 200i cm⁻¹. "}, "known_errors": ["This sort of step missed our check against measurements. Against 4 measured apparent activation energies, of silanes with silica's OH and of water with Al–CH₃, with zero-point terms added, r²SCAN+rVV10 was off by 0.27 eV on average (31% of their mean size), and too low in 2. On the same structures the error was 0.26 eV (30%) in HSE06-D3(BJ), 0.28 eV (33%) in rev-vdW-DF2, 0.48 eV (56%) in RPBE. Of 5 differences over 0.3 eV between those cases, r²SCAN+rVV10 had the right sign in 3, and was off by 0.45 eV (55%) on average. One reference was measured in supercritical CO₂, and one is our slope through two measured rates. No barrier of a metal precursor, or on a nitride, was checked. As a rough test of energies, one molecule's ligand exchanges in r²SCAN+rVV10 released this share of a whole cycle's measured heat, which includes the film's condensation: 72% for Al₂O₃. These checks, and any counts of repeated searches, are from calculations in our DFT code, another code. On our DFT code's structures for 81 cases, VASP's barriers and energies differed from that code's by a mean 0.016 eV in r²SCAN+rVV10 (1.4% of their mean size), by 0.009 eV or less in HSE06-D3(BJ) and RPBE (under 1%), and by 0.031 eV in rev-vdW-DF2 (3%). In the 38 quickest of 64 cases that were repeated whole, r²SCAN+rVV10's values differed by a median 0.013 eV (1%). But three of those searches ended with another path or site, and had values up to fourfold, or 1.5 eV, apart.", "In 97 random steps of this kind, searched with one potential, a second search with twice the tries found a path more than 0.1 eV lower, or one with no barrier, in 16, where barriers averaged 0.9 eV. Three slower ones hadn't ended, and neither search can find a mechanism that wasn't among its routes.", "In our DFT code, a finer k-mesh moved barriers and reaction energies by under 0.01 eV on average (under 1%), and by 0.17 eV at most.", "Energies are electronic ones, extrapolated to no smearing, with no zero-point, thermal or entropy terms and no spin–orbit coupling. They hold for this slab and coverage, and the slab's size wasn't varied for this case."], "doubts": ["Some of these results are doubtful; see the notes after them."], "reacting_bonds": {"site_and_mechanism": "at the grafted In, with the molecule's hydrogen going straight to the Me", "bonds_to_form": ["H170–C160", "In159–N168"], "bonds_to_break": ["N168–H170", "In159–C160"]}, "outcome": "One saddle was found on the path.", "values": [{"quantity": "barrier", "definition": "The energy of the saddle less that of the adsorbed complex. The path itself starts 0.25 eV above the latter, and no barrier between those two was calculated.", "eV": {"r²SCAN+rVV10": 1.46, "HSE06-D3(BJ)": 1.52, "rev-vdW-DF2": 1.51, "RPBE": 1.92, "ωB97M-V on a cluster": 1.58}, "agreement": "The slab's 3 methods with dispersion span 0.06 eV, or 4% of r²SCAN+rVV10's value.", "zero_point_term_to_add_eV": {"r²SCAN+rVV10": -0.14}}, {"quantity": "saddle's energy from the gas", "definition": "The energy of the saddle less that of the reactants apart. It's negative where the saddle lies below the gas's level.", "eV": {"r²SCAN+rVV10": 0.7, "HSE06-D3(BJ)": 0.83, "rev-vdW-DF2": 0.75, "RPBE": 1.3, "ωB97M-V on a cluster": 0.92}, "agreement": "The slab's 3 methods with dispersion agree on the sign, and span 0.13 eV, or 19% of r²SCAN+rVV10's value. RPBE, without dispersion, has the same sign as r²SCAN+rVV10."}, {"quantity": "reverse barrier", "definition": "The energy of the saddle less that of the path's end.", "eV": {"r²SCAN+rVV10": 1.44, "HSE06-D3(BJ)": 1.49, "rev-vdW-DF2": 1.44, "RPBE": 1.67, "ωB97M-V on a cluster": 1.57}, "agreement": "The slab's 3 methods with dispersion span 0.05 eV, or 3% of r²SCAN+rVV10's value.", "zero_point_term_to_add_eV": {"r²SCAN+rVV10": -0.11}}, {"quantity": "adsorption energy", "definition": "The energy of the adsorbed complex less that of the reactants apart. It's negative where the gas binds. The value includes a change of the surface's own, in which N97–In159, N143–H149 and N151–In159 parted. Only places near the reacting sites were searched.", "eV": {"r²SCAN+rVV10": -0.76, "HSE06-D3(BJ)": -0.69, "rev-vdW-DF2": -0.76, "RPBE": -0.61, "ωB97M-V on a cluster": -0.66}, "agreement": "The slab's 3 methods with dispersion agree on the sign, and span 0.07 eV, or 9% of r²SCAN+rVV10's value. RPBE, without dispersion, has the same sign as r²SCAN+rVV10."}, {"quantity": "reaction energy", "definition": "The energy of the products apart less that of the reactants apart. It's negative where the step releases energy. The surface after was relaxed from this path's end, and may not be in its lowest form.", "eV": {"r²SCAN+rVV10": -0.54, "HSE06-D3(BJ)": -0.44, "rev-vdW-DF2": -0.51, "RPBE": -0.43, "ωB97M-V on a cluster": -0.45}, "agreement": "The slab's 3 methods with dispersion agree on the sign, and span 0.10 eV, or 19% of r²SCAN+rVV10's value. RPBE, without dispersion, has the same sign as r²SCAN+rVV10."}, {"quantity": "reaction energy to the lowest product found", "definition": "The same equation's energy, to the lowest product of a separate search over sites and conformers, which a learned potential proposed and DFT relaxed. No path to that product was calculated. This case's series take this value. Its route or site, before it relaxed: at the grafted In, with the molecule's proton passed on by an NH bonded to two Si. In it N103 is bonded to H170, Si93 and Si67; In159 is bonded to N97, N168, C160, N143 and N151; N168 is bonded to H171, N169 and In159; H170 is bonded to N103.", "eV": {"r²SCAN+rVV10": -0.96, "HSE06-D3(BJ)": -0.84, "rev-vdW-DF2": -0.89, "RPBE": -0.68}, "agreement": "The slab's 3 methods with dispersion agree on the sign, and span 0.12 eV, or 12% of r²SCAN+rVV10's value. RPBE, without dispersion, has the same sign as r²SCAN+rVV10."}, {"quantity": "reaction energy before anything leaves", "definition": "The energy of the path's end less that of the reactants apart.", "eV": {"r²SCAN+rVV10": -0.74, "HSE06-D3(BJ)": -0.66, "rev-vdW-DF2": -0.69, "RPBE": -0.36, "ωB97M-V on a cluster": -0.65}, "agreement": "The slab's 3 methods with dispersion agree on the sign, and span 0.08 eV, or 11% of r²SCAN+rVV10's value. RPBE, without dispersion, has the same sign as r²SCAN+rVV10."}, {"quantity": "desorption energy of what leaves", "definition": "The energy of the products apart less that of the path's end. It includes the surface's relaxation afterwards, and no barrier to it was searched for.", "eV": {"r²SCAN+rVV10": 0.21, "HSE06-D3(BJ)": 0.22, "rev-vdW-DF2": 0.19, "RPBE": -0.07, "ωB97M-V on a cluster": 0.2}, "agreement": "The slab's 3 methods with dispersion agree on the sign, and span 0.03 eV, or 14% of r²SCAN+rVV10's value. RPBE, without dispersion, has the opposite sign to r²SCAN+rVV10.", "zero_point_term_to_add_eV": {"r²SCAN+rVV10": -0.03}}], "rate_constants": {"about": "log₁₀ of rates in s⁻¹ over one saddle at one site, by harmonic transition-state theory. Each takes its method's energies, and r²SCAN+rVV10's quantum vibrations of the atoms that the zero-point terms cover, with those under 50 cm⁻¹ raised to that. The spread is that of the methods with dispersion. It isn't the whole error, since tunnelling, other paths, anharmonic motion and the other atoms' entropy are left out. None is given where a barrier is too low for the theory, or from a molecule that the method binds by under 3kT. They haven't been checked against measurements, and aren't rates of growth or etching.", "tables": [{"of": "From the adsorbed complex over the saddle. The molecule can desorb instead, so this doesn't rank gases by how readily they react.", "rates": [{"celsius": 100, "log10_per_second": {"r²SCAN+rVV10": -6.1, "HSE06-D3(BJ)": -6.9, "rev-vdW-DF2": -6.8, "RPBE": -12.2, "ωB97M-V on a cluster": -7.7}, "spread_in_decades": 1.6}, {"celsius": 200, "log10_per_second": {"r²SCAN+rVV10": -2.3, "HSE06-D3(BJ)": -3.0, "rev-vdW-DF2": -2.9, "RPBE": -7.2, "ωB97M-V on a cluster": -3.6}, "spread_in_decades": 1.3}, {"celsius": 300, "log10_per_second": {"r²SCAN+rVV10": 0.2, "HSE06-D3(BJ)": -0.4, "rev-vdW-DF2": -0.3, "RPBE": -3.9, "ωB97M-V on a cluster": -0.9}, "spread_in_decades": 1.1}, {"celsius": 400, "log10_per_second": {"r²SCAN+rVV10": 1.9, "HSE06-D3(BJ)": 1.4, "rev-vdW-DF2": 1.5, "RPBE": -1.5, "ωB97M-V on a cluster": 1.0}, "spread_in_decades": 0.9}]}, {"of": "Backwards from the path's end over the saddle. The molecule can desorb instead, so this doesn't rank gases by how readily they react.", "rates": [{"celsius": 100, "log10_per_second": {"r²SCAN+rVV10": -6.6, "HSE06-D3(BJ)": -7.2, "rev-vdW-DF2": -6.6, "RPBE": null, "ωB97M-V on a cluster": -8.3}, "spread_in_decades": 1.7}, {"celsius": 200, "log10_per_second": {"r²SCAN+rVV10": -2.8, "HSE06-D3(BJ)": -3.3, "rev-vdW-DF2": -2.8, "RPBE": null, "ωB97M-V on a cluster": -4.2}, "spread_in_decades": 1.4}, {"celsius": 300, "log10_per_second": {"r²SCAN+rVV10": -0.4, "HSE06-D3(BJ)": -0.8, "rev-vdW-DF2": -0.4, "RPBE": null, "ωB97M-V on a cluster": -1.5}, "spread_in_decades": 1.1}, {"celsius": 400, "log10_per_second": {"r²SCAN+rVV10": null, "HSE06-D3(BJ)": 1.0, "rev-vdW-DF2": null, "RPBE": null, "ωB97M-V on a cluster": null}}]}]}, "notes": ["HSE06-D3(BJ)'s exact exchange is on VASP's coarser grid (PRECFOCK = Fast). "], "states": {"about": "All of these are r²SCAN+rVV10's, unless a key names another method. An atom's number is its place in the cell, and a bonded neighbour is any atom within about 1.3 times the sum of the covalent radii, which at a saddle can be a mere contact. Energies count from the surface before the step, with any arriving gas far away. An imaginary wavenumber is from DFT's curvature along a direction that the optimiser's model gave, so its size is roughly a lower limit. Stiff vibrations are the harmonic ones above 1300 cm⁻¹, of the atoms around the reacting bonds alone. A slab's gap and edges are those of the whole thin slab at its k-points, surface states and underside included, so they aren't the material's own. Where a molecule has no bound empty level, its LUMO is a state of its box. The dipole is the whole cell's, and is positive where its positive end is on top. Bader's charges are from VASP's smooth valence density, in basins that critic2 found, and in tests lay up to 0.23 e from those of our DFT code (about 6% of Si's, and 10% of H's). ", "in_order": [{"state": "the surface before the step", "is": "a minimum", "lengths_Å": {"In159–C160": 2.22}, "stiff_vibrations_per_cm": [1455, 1467, 2991, 3069, 3087, 3473], "bonded_neighbours_Å": {"In159": "N97 2.17, N151 2.40, N143 2.55, C164 2.19, C160 2.22", "C160": "H162 1.09, H163 1.10, H161 1.10, In159 2.22"}, "bader_charges_e": {"In159": 1.44, "C160": -0.32}, "gap_eV": {"r²SCAN+rVV10": 3.73, "HSE06-D3(BJ)": 4.28}, "band_edges_from_the_vacuum_eV": {"r²SCAN+rVV10": {"highest_filled": -4.64, "lowest_empty": -0.91}, "HSE06-D3(BJ)": {"highest_filled": -5.24, "lowest_empty": -0.96}}, "dipole_e_Å": 0.42}, {"state": "the arriving gas", "is": "a molecule of N₂H₄", "lengths_Å": {"N168–H170": 1.02}, "stiff_vibrations_per_cm": [1319, 1669, 3424, 3526], "bonded_neighbours_Å": {"N168": "H171 1.01, H170 1.02, N169 1.43", "H170": "N168 1.02"}, "bader_charges_e": {"N168": -0.81, "H170": 0.4}, "homo_lumo_gap_eV": {"r²SCAN+rVV10": 5.76, "HSE06-D3(BJ)": 6.31}}, {"state": "the adsorbed complex", "is": "a minimum off the path, the lowest that was found with the gas whole, which may lie at another site", "energy_eV": -0.76, "lengths_Å": {"N168–H170": 1.01, "N168–In159": 2.35, "N169–In159": 3.12}, "bonded_neighbours_Å": {"In159": "N143 2.11, N168 2.35, C164 2.17, C160 2.18", "N168": "H170 1.01, H171 1.03, N169 1.45, In159 2.35", "N169": "H172 1.02, H173 1.02, N168 1.45", "H170": "N168 1.01"}, "bader_charges_e": {"In159": 1.37, "N168": -0.88, "N169": -0.84, "H170": 0.44, "sum over the atoms from the gas": 0.05}, "gap_eV": {"r²SCAN+rVV10": 3.72, "HSE06-D3(BJ)": 4.25}, "dipole_e_Å": 0.45, "other_bonds_since_the_reactants": "N97–H149 formed, and N97–In159, N143–H149 and N151–In159 parted"}, {"state": "the path's start", "is": "a minimum", "energy_eV": -0.51, "lengths_Å": {"H170–C160": 4.56, "In159–N168": 4.86, "N168–H170": 1.02, "In159–C160": 2.22}}, {"state": "the saddle", "is": "a saddle", "energy_eV": 0.7, "lengths_Å": {"H170–C160": 1.62, "In159–N168": 2.33, "N168–H170": 1.16, "In159–C160": 3.0}, "angles_deg": {"N168–H170–C160": 166, "In159–C160–H170": 53, "H170–N168–In159": 80, "C160–In159–N168": 61}, "imaginary_wavenumber_per_cm": 495, "bonded_neighbours_Å": {"In159": "N97 2.14, N168 2.33, N151 2.41, N143 2.54, C164 2.17", "C160": "H161 1.10, H163 1.10, H162 1.10", "N168": "H171 1.02, H170 1.16, N169 1.45, In159 2.33", "H170": "N168 1.16"}, "bader_charges_e": {"In159": 1.56, "C160": -0.29, "N168": -0.92, "H170": 0.45}, "gap_eV": {"r²SCAN+rVV10": 3.0, "HSE06-D3(BJ)": 3.47}, "dipole_e_Å": 0.33}, {"state": "the path's end", "is": "a minimum", "energy_eV": -0.74, "lengths_Å": {"H170–C160": 1.09, "In159–N168": 2.15, "N168–H170": 2.56, "In159–C160": 4.42}, "bonded_neighbours_Å": {"In159": "N168 2.15, N97 2.15, N151 2.42, N143 2.49, C164 2.18", "C160": "H162 1.09, H163 1.09, H161 1.09, H170 1.09", "N168": "H171 1.02, N169 1.45, In159 2.15", "H170": "C160 1.09"}, "bader_charges_e": {"In159": 1.53, "C160": 0.0, "N168": -0.93, "H170": 0.02}, "gap_eV": {"r²SCAN+rVV10": 3.57, "HSE06-D3(BJ)": 4.17}, "dipole_e_Å": 0.27}, {"state": "the surface after the step", "is": "a minimum", "lengths_Å": {"In159–N168": 2.15}, "stiff_vibrations_per_cm": [1404, 3447, 3460], "bonded_neighbours_Å": {"In159": "N168 2.15, N97 2.15, N151 2.42, N143 2.49, C164 2.18", "N168": "H171 1.02, N169 1.45, In159 2.15"}, "bader_charges_e": {"In159": 1.53, "N168": -0.93}, "gap_eV": {"r²SCAN+rVV10": 3.54, "HSE06-D3(BJ)": 4.17}, "band_edges_from_the_vacuum_eV": {"r²SCAN+rVV10": {"highest_filled": -4.62, "lowest_empty": -1.08}, "HSE06-D3(BJ)": {"highest_filled": -5.28, "lowest_empty": -1.11}}, "dipole_e_Å": 0.26}, {"state": "the leaving gas", "is": "a molecule of CH₄", "lengths_Å": {"H170–C160": 1.09}, "bonded_neighbours_Å": {"C160": "H170 1.09, H162 1.09, H163 1.09, H161 1.09", "H170": "C160 1.09"}, "bader_charges_e": {"C160": 0.06, "H170": -0.02}, "homo_lumo_gap_eV": {"r²SCAN+rVV10": 9.68, "HSE06-D3(BJ)": 10.15}}]}, "structures": {"about": "Positions in Å of the reacting groups and the atoms that hold them, with the vacuum along +z. The slab is periodic in its plane, so two bonded atoms may be printed a cell apart. The minima and saddles are r²SCAN+rVV10's.", "the path's start": "N97 -0.16 10.01 13.01; N143 -2.20 8.55 14.53; N151 0.21 12.73 14.47; In159 -0.91 10.56 14.96; C160 0.19 9.60 16.64; H161 1.11 10.12 16.94; H162 0.45 8.55 16.45; H163 -0.48 9.64 17.50; C164 -2.39 11.67 16.14; N168 -2.07 6.06 16.42; N169 -2.95 6.96 17.11; H170 -1.60 5.43 17.06; H171 -2.64 5.50 15.78; H172 -2.39 7.72 17.46; H173 -3.38 6.51 17.91", "the saddle": "N97 -0.15 9.97 13.02; N143 -2.28 8.58 14.49; N151 0.16 12.76 14.42; In159 -0.82 10.62 14.94; C160 1.45 11.23 16.80; H161 2.10 11.62 16.01; H162 2.12 10.91 17.62; H163 0.88 12.08 17.21; C164 -2.24 11.48 16.34; N168 -0.04 8.96 16.38; N169 -0.98 8.50 17.38; H170 0.67 9.83 16.67; H171 0.44 8.14 16.01; H172 -1.68 9.24 17.47; H173 -0.51 8.49 18.28", "the path's end": "N97 -0.16 10.00 13.01; N143 -2.18 8.55 14.52; N151 0.21 12.75 14.46; In159 -0.91 10.66 14.92; C160 2.10 12.69 17.43; H161 2.60 13.38 16.75; H162 2.75 12.51 18.29; H163 1.17 13.15 17.79; C164 -2.33 11.72 16.18; N168 0.34 9.76 16.42; N169 -0.09 9.80 17.80; H170 1.88 11.75 16.93; H171 0.57 8.79 16.25; H172 -1.09 9.94 17.87; H173 0.33 10.63 18.23"}, "notes_on_the_results": {"doubts": ["By the adsorbed complex, N143–H149 parted too. The equation doesn't show that, and the energies include it."]}, "run_times": ["search for the lowest product with the learned potential PET-MAD and D3(BJ), 2 runs (172 to 173 atoms): 800 to 898 s each on 16 vCPUs (AMD EPYC).", "first guesses at the step's saddles with the learned potential PET-MAD and D3(BJ), 2 runs (172 to 173 atoms): 746 to 1,145 s each on 16 vCPUs (AMD EPYC).", "relaxations with a learned potential, and not DFT, 3 runs (167 to 173 atoms): 45 to 66 s each on one shared H100.", "checks of the proposed structures with the learned potential PET-MAD and D3(BJ), 3 runs (172 to 173 atoms): 95 to 227 s each on 8 vCPUs (AMD EPYC).", "search for the step's paths with the learned potential PET-MAD and D3(BJ) (173 atoms): 8,526 s on 16 vCPUs (Intel Xeon).", "searches for saddles and their ends with a learned potential, and not DFT, 3 runs (173 atoms): 41 to 645 s each on one shared H100.", "single points of a molecule or a capped cluster in HSE06-D3(BJ), ωB97M-V, r²SCAN+rVV10, in a triple-zeta basis, in PySCF, 5 runs (32 to 38 atoms): 361 to 636 s each on 16 vCPUs (AMD EPYC).", "single points of a molecule or a capped cluster in HSE06-D3(BJ), ωB97M-V, r²SCAN+rVV10, in a triple-zeta basis, in PySCF, 2 runs (5 to 6 atoms): 11 to 22 s each on 8 vCPUs (AMD EPYC, Intel Xeon)."]}